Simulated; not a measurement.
{"formula": "As2Te3O11", "space_group": "P-1", "property": "spin–orbit splittings at the band edges", "method": {"name": "r²SCAN with spin–orbit coupling", "program": "dft", "known_error": "In our tests on 11 semiconductors with no atom heavier than tellurium, r²SCAN's split-off energies were typically 5% under the measured ones (in Carrier and Wei, arXiv:cond-mat/0403409), while its gaps are usually too narrow, and its spin splittings have had only one test against measurement (Sakano et al., arXiv:1205.3005)."}, "notes": ["The bands, and so the gap, were made self-consistent with spin–orbit coupling, with no atom moved.", "The crystal has an inversion, which with time reversal keeps every level twofold, so no band's spins are split.", "Coordinates of k are in the reciprocal axes of the conventional cell.", "The remaining notes are on the crystal's structure and ground state.", "The gap in r²SCAN+rVV10 is typically 20 to 30% too narrow, by our tests."], "values": {"r²SCAN_gap_without_the_coupling_eV": 3.79, "r²SCAN_gap_with_the_coupling_eV": 3.75, "valence_top_at": "near k = (0.33, 0.5, 0.08)", "conduction_bottom_at": "near k = (0.52, 0.44, −0.08)", "valence_spin_splitting_meV": 0, "valence_spin_splitting_coefficient_α_eV_Å": 0, "conduction_spin_splitting_meV": 0, "conduction_spin_splitting_coefficient_α_eV_Å": 0}, "structure": {"cell": {"a": 6.539, "b": 7.63, "c": 10.301, "alpha": 68.09, "beta": 82.15, "gamma": 77}, "sites": [["As", "2i", 0.1869, 0.096, 0.1122], ["As", "2i", 0.3082, 0.3871, 0.3912], ["Te", "2i", 0.1843, 0.7559, 0.5182], ["Te", "2i", 0.2721, 0.6022, 0.8474], ["Te", "2i", 0.2888, 0.0445, 0.7941], ["O", "2i", 0.0308, 0.9323, 0.1516], ["O", "2i", 0.0543, 0.3113, 0.1167], ["O", "2i", 0.153, 0.2222, 0.4419], ["O", "2i", 0.1684, 0.5978, 0.4031], ["O", "2i", 0.2059, 0.5322, 0.6834], ["O", "2i", 0.2416, 0.8473, 0.6893], ["O", "2i", 0.2996, 0.1491, 0.9454], ["O", "2i", 0.3298, 0.7923, 0.9303], ["O", "2i", 0.3756, 0.9963, 0.2284], ["O", "2i", 0.4086, 0.4332, 0.2249], ["O", "2i", 0.4952, 0.2972, 0.5115]], "relaxed_in": "r²SCAN+rVV10", "starting_structure": "a calculated one from the Materials Project"}, "ground_state": {"method": "r²SCAN+rVV10", "program": "dft", "energy_above_hull_meV_per_atom": 0, "magnetic_order": "none"}, "notes_on_the_results": {"notes": ["Without the coupling, neither edge is a threefold level that lies clear of the other bands, so no split-off energy is given."]}, "run_times": {"this_property": ["r²SCAN single point, 2 runs (32 atoms): 9 s (24 k-points) and 22 s (90 k-points) on 16 vCPUs (AMD EPYC).", "r²SCAN single point with band energies, 3 runs (32 atoms, 24 k-points): from 15 s (bands at 37 k-points) to 28 s (bands at 30 k-points) on 16 vCPUs (AMD EPYC), summing to 61 s.", "r²SCAN+SOC single point with band energies (32 atoms, 24 k-points, with a search for the band edges over many further k-points): 35 s on 16 vCPUs (AMD EPYC).", "Together these used 34 vCPU-minutes."]}}